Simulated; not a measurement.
{"formula": "La4RhBr5", "space_group": "C2/m", "property": "band gap", "method": {"name": "HSE06, without phonons or spin–orbit coupling", "program": "dft", "known_error": "In our tests HSE06 left no gap in two magnets that are measured to have one of about 1 eV or more."}, "notes": ["The calculation keeps the crystal's symmetry, so it could miss a gap that needs orbitals or charges to order, or atoms to pair.", "The remaining notes are on the crystal's structure and ground state.", "Without a U, r²SCAN+rVV10 can turn an insulating oxide or halide with moments into a metal.", "r²SCAN+rVV10 can give a metal moments that are too large, or that the real one lacks, and can choose the wrong order."], "structure": {"cell": {"a": 9.452, "b": 17.98, "c": 8.057, "beta": 115.27}, "sites": [["La", "4i", 0.2827, 0, 0.392], ["La", "4i", 0.2864, 0, 0.8928], ["La", "8j", 0.002, 0.3197, 0.7346], ["Rh", "4i", 0.4992, 0, 0.2509], ["Br", "2a", 0, 0, 0], ["Br", "2c", 0, 0, 0.5], ["Br", "8j", 0.2089, 0.1672, 0.357], ["Br", "8j", 0.2305, 0.1693, 0.8628]], "relaxed_in": "r²SCAN+rVV10", "starting_structure": "a calculated one from the Alexandria database"}, "values": {"band_gap_eV": 0.0, "sizes_of_the_largest_moments_within_atomic_spheres_μB": {"La": 0.23}}, "ground_state": {"method": "r²SCAN+rVV10", "program": "dft", "energy_above_hull_meV_per_atom": 9, "band_gap_eV": 0.0, "magnetic_order": "antiferromagnetic"}, "notes_on_the_results": {"notes": ["The remaining notes are on the crystal's structure and ground state.", "The crystal's relaxation began in space group C2/m with 10 atoms in the primitive cell, and didn't keep that symmetry."]}, "run_times": {"this_property": ["HSE06 single point with band energies (40 atoms, 4 k-points, bands at 10 k-points, spin-polarised): 4.0 min on 32 vCPUs (Intel Xeon).", "PBEsol+U single point (40 atoms, 4 k-points, spin-polarised): 44 s on 4 vCPUs (Intel Xeon).", "HSE06 single point (40 atoms, 4 k-points, spin-polarised): 72 s on 32 vCPUs (Intel Xeon).", "Together these used 2.8 vCPU-hours."]}}